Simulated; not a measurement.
{"formula": "Ti3MoSn2", "space_group": "Cmmm", "property": "a calculation that gave no result", "of": {"calculation": "magnetocrystalline anisotropy", "settings": {"functional": "r2SCAN", "self-consistent": false}}, "method": {"name": "magnetocrystalline anisotropy, for the crystal as relaxed in r²SCAN", "program": "dft"}, "caution": "The crystal's structure or ground state is in some doubt; see the notes after the results.", "structure": {"cell": {"a": 4.382, "b": 13.074, "c": 3.718}, "sites": [["Ti", "2a", 0, 0, 0], ["Ti", "4i", 0, 0.3338, 0], ["Mo", "2c", 0.5, 0, 0.5], ["Sn", "4j", 0, 0.1571, 0.5]], "relaxed_in": "r²SCAN", "starting_structure": "a calculated one from the Alexandria database"}, "ground_state": {"method": "r²SCAN", "program": "dft", "energy_above_hull_meV_per_atom": 62, "magnetic_order": "antiferromagnetic"}, "notes_on_the_results": {"notes": ["The anisotropy is not settled, since the spins' response to spin–orbit coupling could not be solved.", "The remaining notes are on the crystal's structure and ground state.", "DFT often gives a metal weak moments that the real one lacks, so this one's may not be real."]}, "run_times": {"this_calculation": ["r²SCAN single point with force-theorem magnetic anisotropy, stopped by an error (12 atoms, 200 k-points, spin-polarised): 49 s on 16 vCPUs (AMD EPYC)."]}}